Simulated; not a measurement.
{"formula": "RhPdGa2", "space_group": "P4/mmm", "property": "electric field gradients and quadrupole couplings", "method": {"name": "r²SCAN", "program": "our DFT code", "known_error": "In our tests on 74 crystals, 83 quadrupole couplings of various elements lay typically 10% from the measured ones, and within 25% four times in five, though small ones can be far off."}, "notes": ["The gradients are for atoms at rest. Vzz is the tensor's principal value of largest size. A coupling is the size of eQVzz/h, for the isotope's tabulated quadrupole moment Q (Stone, IAEA, INDC(NDS)-0833, 2021).", "The gradient at Pd is what is left of large parts that cancel. In our repeats of gradients over 0.3 × 10²¹ V/m² that passed our other checks, our DFT code's and VASP's sizes differed by over a quarter at 3 of 36 sites of Pd and 12 of 55 of Pt."], "caution": "Some of these results are doubtful; see the notes after them.", "structure": {"cell": {"a": 4.08, "c": 3.375}, "sites": [["Rh", "1a", 0, 0, 0], ["Pd", "1c", 0.5, 0.5, 0], ["Ga", "2e", 0, 0.5, 0.5]], "relaxed_in": "r²SCAN", "starting_structure": "a calculated one from the Alexandria database"}, "values": {"sites": {"Rh": {"Vzz_1e21_V_per_m2": 2.83, "asymmetry": 0.0}, "Pd": {"Vzz_1e21_V_per_m2": 5.49, "asymmetry": 0.0, "isotope": "105Pd", "quadrupole_coupling_size_MHz": 87.6, "highest_NQR_line_MHz": 26.3}, "Ga": {"Vzz_1e21_V_per_m2": -3.15, "asymmetry": 0.99, "isotope": "69Ga", "quadrupole_coupling_size_MHz": 13.0, "highest_NQR_line_MHz": 7.5}}}, "ground_state": {"method": "r²SCAN", "program": "our DFT code", "energy_above_hull_meV_per_atom": 90, "magnetic_order": "none"}, "notes_on_the_results": {"notes": ["By Löwdin's projections, Ga's p orbital along the axis of Vzz holds 0.78 electrons, and the two across it 0.70 each on average. These counts move charge from anions to cations, so they compare only between sites with like neighbours, and to about 0.03 electron. In our tests an imbalance of under 0.2 electron followed the gradient poorly.", "At Rh and Pd, a coarser mesh of k-points may change the gradient by up to a quarter, or by 0.04 × 10²¹ V/m² where it is small.", "Where the asymmetry is near 1, Vzz's sign and axis say little."]}, "run_times": {"this_property": ["Our DFT code, r²SCAN single point with electric field gradients (4 atoms, 17,600 k-points): 12 s on 16 vCPUs (AMD EPYC).", "Our DFT code, r²SCAN single point with electric field gradients (4 atoms, 6,664 k-points): 36 s on 4 vCPUs (Intel Xeon).", "Our DFT code, r²SCAN single point (4 atoms, 3,584 k-points): 29 s on 4 vCPUs (Intel Xeon).", "Together these used 7.5 vCPU-minutes."]}}